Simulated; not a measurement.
{"subject": "Diffusion of one W adatom on Pt(111) with a quarter monolayer of O", "series": ["Adatoms on Pt(111) with a quarter monolayer of O, in which the adatom changes", "W adatoms on Pt(111), with a quarter monolayer of an adsorbate, in which the adsorbate changes"], "substrate": "The cell has Pt₆₄O₄ and one adatom, in 11.10 × 11.10 Å at 60°, and is 23.5 Å high. It was cut from the fcc crystal (a = 3.926 Å in r²SCAN+rVV10), with close-packed rows along x, and its lowest 32 atoms are held. The added element's arrangement is a chosen model, p(2×2) and begun in the fcc hollows, and wasn't compared with others, such as mixed, clustered or misfitted ones. The clean slab was relaxed in each semilocal method, also from one random shake, which found nothing lower by over 0.02 eV. No other reconstruction was tried, whatever the real face does.", "method": {"r²SCAN+rVV10": "Plane-wave PAW in the DFT code, with a cutoff of 570 eV (the middle of a smooth one), 3 × 3 k-points centred on Γ, Gaussian smearing of 0.15 eV extrapolated to zero, and a dipole correction. Spin is collinear, with a free moment. Each site and saddle is converged to 0.03 eV/Å on DFT's own forces, and each saddle's DFT curvature along its path is negative or nearly zero, unless a doubt says otherwise. Forces had an SCF tolerance of 1e-6 eV an atom, which is looser than the default. Each energy had the default, and the program's search for lower electronic states.", "PBEsol": "Converged in the same way at its own lattice constant (-0.2%), with a cutoff of 510 eV. r²SCAN+rVV10's points didn't give its barriers, so it had a search of its own, from those paths.", "RPBE": "Converged in the same way at its own lattice constant (+1.7%), with a cutoff of 510 eV. Its points began at r²SCAN+rVV10's, and it had no search of its own for other sites or paths.", "search": "The learned potential PET-MAD-S v1.6.0 and then PET-OMAD-S v1.0.0, corrected to this case's 22 r²SCAN+rVV10 points, proposed the structures. From 11 unlike places it found 3 sites and traced 5 paths between sites. Exchange with the surface's atoms isn't covered. Every energy here is DFT's, but which sites a saddle joins, and the stability of each point in other directions, rest on that corrected potential.", "left_out": "The energies have no zero-point or thermal part, and no spin–orbit coupling. The cell is neutral, and the surface has no defects but those named."}, "known_errors": ["No measurement on a strained, capped, alloyed or partly covered metal was compared. Against 87 measured barriers on flat faces, mostly of metals, r²SCAN+rVV10's median error is 26% (0.08 eV), more often too high than too low, which misses our mark of 20%. Between cases that share an adatom or a substrate and differ by over 0.1 eV, it has the right order in 169 of 186 pairs, with a mean error of 47% of the mean difference. The measurements have errors too, and those of different laboratories sometimes differ severalfold. On the 67 that all three have, the median errors are 25% in r²SCAN+rVV10, 26% in PBEsol and 19% in RPBE.", "Against 26 measured adsorption energies of metal atoms, nearly all on metals, r²SCAN+rVV10's median error is 26% (0.53 eV; always guessing the measured median gives 15%), and it binds too strongly in 21. That misses our mark of 10%.", "A harder search from other starts, begun on another potential, was made for 24 random cases of this sort. It changed none of 31 barriers by over 0.03 eV, and 2 more had a value in only one of the searches. Rearranged structures are only met by chance, and it met one over 0.1 eV below the usual search's lowest in 1 of those cases. In one its lowest site was 1.6 eV (20%) higher.", "In 15 random cases on flat metals, two more layers with a finer k-mesh and more vacuum changed barriers by a mean of 0.01 eV (2% of their mean size) and at most 0.03 eV, and adsorption energies by a mean of 0.04 eV (1% or less of their mean size) and at most 0.14 eV. In 1 case the larger cell gave no barrier. In one more the two cells' lowest sites were unlike structures, 2.8 eV apart.", "In 11 random cases on flat metals, a wider cell changed barriers by a mean of 0.01 eV (3% of their mean size) and at most 0.07 eV, and adsorption energies by a mean of 0.04 eV (1% of their mean size) and at most 0.11 eV. In one more the two cells' lowest sites were unlike structures, 1.1 eV apart."], "meanings": "An adsorption energy is from the clean slab and the free atom, and is negative where the atom binds. A barrier for hopping is the highest saddle on the lowest route that was found from the adatom's lowest site to a copy of it, less that site's energy. A structure counts as rearranged, and not as a site, if an atom of the slab has left its place, or if the adatom lies over 2 Å below where it would touch the slab from above (by covalent radii). The capping O isn't counted in that height, so a site may lie between the caps or under them. At a site the O may have moved to the next hollow, but not off the slab.", "doubts": ["Some of these results are doubtful; see the notes after them."], "energies_eV": {"adsorption energy": {"r²SCAN+rVV10": -4.795, "RPBE": -4.438}, "adsorption energy in the rearranged structure": {"r²SCAN+rVV10": -11.136}}, "not_found": ["r²SCAN+rVV10 has no barrier for hopping in the easiest direction, as the paths that were tried lead down into a rearranged structure.", "PBEsol has no barrier for hopping in the easiest direction, as the paths that were tried lead down into a rearranged structure.", "The adsorption energy isn't given in PBEsol, as its search lost a lower site."], "agreement_between_methods": ["The adsorption energy spans 0.357 eV among these 2 methods, or 8% of their mean size.", "They agree on the sign of each energy that more than one of them gives."], "sites_and_saddles_in_r²SCAN+rVV10": {"lowest site": {"nearest_neighbours_A": "2 Pt at 2.30, 1 Pt at 2.34", "height_over_the_clean_slab's_outermost_atom_A": 0.6, "most_displaced_atom_of_the_slab": "Pt, by 1.07 Å, with its neighbours 1 O at 2.02, 1 W at 2.30 Å", "adatom's_Bader_charge_e": 1.2, "adatom's_Hirshfeld_moment_muB": 0.68, "cell's_moment_muB": 0.47, "change_in_the_work_function_eV": -0.52, "atoms_around_the_adatom_A": "W 0.00 0.00 0.00; Pt -0.30 2.14 -0.80; Pt -2.00 -0.81 -0.79; Pt 1.31 -0.76 -1.78; O -1.57 -2.75 -0.42; O 1.59 2.74 -0.42; Pt -2.69 1.55 -1.69; Pt -0.11 -3.19 -1.77; Pt 2.71 1.69 -1.77"}, "rearranged structure": {"energy_over_the_lowest_site_eV": -6.341, "nearest_neighbours_A": "1 O at 1.71, 1 O at 1.77, 2 Pt at 2.45", "height_over_the_clean_slab's_outermost_atom_A": 0.79, "most_displaced_atom_of_the_slab": "O, by 2.84 Å, with its neighbours 1 W at 1.71 Å", "adatom's_Bader_charge_e": 2.25, "adatom's_Hirshfeld_moment_muB": 0.0, "change_in_the_work_function_eV": 0.48, "atoms_around_the_adatom_A": "W 0.00 0.00 0.00; O 0.80 0.53 1.41; O -1.52 -0.86 0.28; Pt -0.43 1.44 -1.93; Pt 1.11 -1.12 -1.88; Pt -1.91 -1.08 -1.90; Pt 2.38 1.31 -1.96; Pt -0.39 -3.38 -1.98; Pt -3.21 1.32 -2.00"}}, "in_the_other_searches": {"PBEsol": {"lowest site": {"place": "an hcp hollow (above an atom of the second layer)", "nearest_neighbours_A": "3 Pt at 2.31", "size_of_the_adatom's_moment_muB": 0.0}}}, "clean_surface": {"work_function_eV": {"r²SCAN+rVV10": 5.88, "PBEsol": 5.82, "RPBE": 5.64}, "top_layer's_d_band_centre_from_the_Fermi_level_eV": {"r²SCAN+rVV10": {"Pt": -2.73}}}, "free_atom": {"moment_muB": {"r²SCAN+rVV10": 6.0, "PBEsol": 6.0, "RPBE": 6.0}, "note": "Each is that method's lowest state, while the real atom has 4 unpaired electrons (by ASE's table)."}, "notes_on_the_results": {"doubts": ["The search met a structure in which the atom has gone beneath the surface, or displaced or reacted with its atoms, and which is 6.34 eV lower in r²SCAN+rVV10 and 6.95 eV lower in PBEsol. So any barriers are those of a metastable adatom, and the barrier to that structure, which wasn't calculated, may be lower.", "For the clean slab, the program warned in r²SCAN+rVV10 that it couldn't rule out a lower magnetic state.", "For the lowest site and rearranged structure, the program warned in r²SCAN+rVV10 that it couldn't confirm the electronic state as the lowest."]}, "run_times": ["r²SCAN+rVV10 relaxation of a bulk metal in the DFT code (1 atoms): 10 s on 8 vCPUs (AMD EPYC).", "r²SCAN+rVV10 relaxation of a clean slab (68 atoms): 1,327 s on 16 vCPUs (AMD EPYC).", "search for sites and paths on the learned potential PET-MAD-S v1.6.0 (69 atoms): 297 s on 8 vCPUs (Intel Xeon).", "r²SCAN+rVV10 single points that steer the search in the DFT code, 5 runs (69 atoms): 279 to 676 s each on 16 vCPUs (AMD EPYC, Intel Xeon).", "search for sites and paths on the learned potential PET-OMAD-S v1.0.0, corrected to the DFT points so far, 6 runs (69 atoms): 230 to 929 s each on 8 vCPUs (AMD EPYC, Intel Xeon).", "r²SCAN+rVV10 points that settle a minimum, and its search for lower states, in the DFT code, 2 runs (69 atoms): 1,836 to 2,655 s each on 16 vCPUs (AMD EPYC).", "r²SCAN+rVV10 points that settle a saddle, and its search for lower states, in the DFT code, 2 runs (69 atoms): 1,454 to 3,189 s each on 16 vCPUs (AMD EPYC).", "r²SCAN+rVV10 single point of a clean slab, with the search for lower states, in the DFT code (68 atoms): 1,991 s on 16 vCPUs (Intel Xeon).", "r²SCAN+rVV10 states of a free atom in the DFT code (1 atoms): 43 s on 8 vCPUs (AMD EPYC).", "PBEsol relaxation of a bulk metal in the DFT code (1 atoms): 7 s on 8 vCPUs (AMD EPYC).", "PBEsol relaxation of a clean slab, 2 runs (68 atoms): 26 to 659 s each on 16 vCPUs (AMD EPYC, Intel Xeon).", "PBEsol single point of a clean slab, with the search for lower states, in the DFT code (68 atoms): 463 s on 16 vCPUs (AMD EPYC).", "PBEsol states of a free atom in the DFT code (1 atoms): 14 s on 8 vCPUs (AMD EPYC).", "PBEsol points that settle a minimum, and its search for lower states, in the DFT code, 3 runs (69 atoms): 606 to 1,178 s each on 16 vCPUs (AMD EPYC, Intel Xeon).", "PBEsol single points that steer the search in the DFT code, 3 runs (69 atoms): 80 to 163 s each on 16 vCPUs (AMD EPYC, Intel Xeon).", "PBEsol points that settle a saddle, and its search for lower states, in the DFT code (69 atoms): 986 s on 16 vCPUs (Intel Xeon).", "RPBE relaxation of a bulk metal in the DFT code (1 atoms): 8 s on 8 vCPUs (AMD EPYC).", "RPBE relaxation of a clean slab, 2 runs (68 atoms): 81 to 1,298 s each on 16 vCPUs (AMD EPYC, Intel Xeon).", "RPBE single point of a clean slab, with the search for lower states, in the DFT code (68 atoms): 526 s on 16 vCPUs (AMD EPYC).", "RPBE states of a free atom in the DFT code (1 atoms): 16 s on 8 vCPUs (AMD EPYC).", "RPBE points that settle a minimum, and its search for lower states, in the DFT code (69 atoms): 597 s on 16 vCPUs (AMD EPYC)."]}